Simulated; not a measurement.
{"material": "amorphous Al₀.₈Ge₀.₂O₁.₆ on 4H-SiC", "family": "amorphous insulators on GaN and silicon carbide", "design": {"channel": "4H-SiC", "host": "Al", "guest": "Ge", "share": 0.2, "nitrogen": 0}, "what": "one periodic stack of amorphous Al₀.₈Ge₀.₂O₁.₆ and 4H-SiC(0001), with two interfaces", "formula": "Al36C120Ge9H24O84Si120", "method": "Quenched from the melt with the learned potential PET-MAD, and partly relaxed in r²SCAN with the channel's inner planes held. The barriers use this stack's line-up, HSE06 edges for the channel, and dielectric-dependent PBE0 edges for the vibrating glass. The channel is two mirrored halves, whose backs are capped with hydrogen and face each other across a gap.", "check_against_measurements": {"summary": "Barriers for holes were compared with 18 photoemission values from three groups, mostly of simple oxides on GaN. A change of insulator within one group's values was 0.63 eV off, against 1.03 eV for predicting no change, but among the metal oxides alone it was hardly better than predicting no change. Barriers for electrons failed the same check (1.6 eV off, no better than no change), and oxynitrides, the interface's own dipole and the other properties are unchecked.", "properties": {"barrier for holes": {"bar": "missed, with an error in a change of 0.63 eV, where 0.5 was allowed and predicting no change gives 1.03", "least_change_taken_as_resolved": "0.65 eV"}}, "failed": {"barrier for electrons": "an error in a change of 1.63 eV, against a bar of 0.50 and 1.60 for predicting no change"}}, "known_limit": "Against 12 measured cases on GaN and SiC, ten of this method's conduction edges were within about 0.8 eV, as often high as low. MgO's was about 3 eV too low, and that of an oxide of Al and Ti 1.5 eV too high. So a change in the barrier for electrons between insulators was no better than predicting none.", "caveats": ["By our own rule, a cell is partly crystallised if its cations' strongest Bragg peak is over half a perfect crystal's. Glassy ones have 0.15 to 0.4 of it, and some lie between.", "The hybrid's gaps of these glasses can miss those of real films by about 2 eV either way. Silica's is 9.9 eV against a measured 8.9 (Afanas'ev and Stesmans, 2000), and MgO's barriers on GaN are 2.3 eV for holes and 0.1 for electrons, against a measured 1.2 and 2.8 (Supardan and colleagues, 2019)."], "against_photoemission": "This very pair wasn't compared. In the check's Al₂O₃ on 4H-SiC, the insulator's conduction edge over the channel's valence edge is 0.82 eV below one group's measured value, and the barrier for holes is 0.71 eV above one group's measured value. This design may miss by another amount.", "quench_ps": 13.8, "partly_crystallised": false, "strongest_bragg_peak_of_the_cations": 0.192, "barriers_ev": {"electrons": 0.654, "holes": 3.003}, "r2scan_gap_at_one_k_point_ev": 1.768, "largest_force_left_ev_angstrom": 0.045, "structure_from_learned_potential": {"lattice_angstrom": [[9.228, 5.328, 0.0], [-9.228, 5.328, 0.0], [0.0, 0.0, 46.651]], "sites_fractional": [["Si", 0.002, 0.5004, 0.5862], ["Si", 0.1663, 0.8362, 0.5878], ["Si", 0.9993, 0.0006, 0.5873], ["Si", 0.1676, 0.3387, 0.5878], ["Si", 0.3326, 0.667, 0.5856], ["Si", 0.3317, 0.1697, 0.5876], ["Si", 0.4996, 0.5016, 0.5879], ["Si", 0.6679, 0.8342, 0.587], ["Si", 0.4969, 0.0058, 0.5878], ["Si", 0.6668, 0.3317, 0.5856], ["Si", 0.8347, 0.6674, 0.5875], ["Si", 0.8256, 0.1592, 0.5882], ["C", 0.1665, 0.6678, 0.5738], ["C", 0.3309, 0.0029, 0.5739], ["C", 0.1665, 0.1709, 0.5746], ["C", 0.3341, 0.5012, 0.5732], ["C", 0.4996, 0.8369, 0.5747], ["C", 0.5007, 0.3357, 0.5743], ["C", 0.6664, 0.6663, 0.5744], ["C", 0.8323, 0.9989, 0.5735], ["C", 0.6648, 0.1662, 0.5731], ["C", 0.8345, 0.4996, 0.5737], ["C", 0.9995, 0.8335, 0.5739], ["C", 0.9973, 0.3307, 0.5751], ["Si", 0.1665, 0.667, 0.5333], ["Si", 0.3328, 0.0007, 0.5336], ["Si", 0.1667, 0.1676, 0.5338], ["Si", 0.3336, 0.4998, 0.5331], ["Si", 0.5, 0.8344, 0.5337], ["Si", 0.4999, 0.3338, 0.5335], ["Si", 0.6666, 0.6666, 0.5337], ["Si", 0.833, 0.9997, 0.5334], ["Si", 0.6663, 0.1663, 0.5332], ["Si", 0.8336, 0.4999, 0.5332], ["Si", 0.9998, 0.8334, 0.5336], ["Si", 0.9993, 0.3323, 0.5338], ["C", 0.1667, 0.5, 0.5201], ["C", 0.3333, 0.8333, 0.5201], ["C", 0.1667, 1.0, 0.5201], ["C", 0.3333, 0.3333, 0.5201], ["C", 0.5, 0.6667, 0.5201], ["C", 0.5, 0.1667, 0.5201], ["C", 0.6667, 0.5, 0.5201], ["C", 0.8333, 0.8333, 0.5201], ["C", 0.6667, 1.0, 0.5201], ["C", 0.8333, 0.3333, 0.5201], ["C", 0.0, 0.6667, 0.5201], ["C", 0.0, 0.1667, 0.5201], ["Si", 0.1667, 0.5, 0.4795], ["Si", 0.3333, 0.8333, 0.4795], ["Si", 0.1667, 1.0, 0.4795], ["Si", 0.3333, 0.3333, 0.4795], ["Si", 0.5, 0.6667, 0.4795], ["Si", 0.5, 0.1667, 0.4795], ["Si", 0.6667, 0.5, 0.4795], ["Si", 0.8333, 0.8333, 0.4795], ["Si", 0.6667, 1.0, 0.4795], ["Si", 0.8333, 0.3333, 0.4795], ["Si", 0.0, 0.6667, 0.4795], ["Si", 0.0, 0.1667, 0.4795], ["C", 0.1667, 0.6667, 0.466], ["C", 0.3333, 0.0, 0.466], ["C", 0.1667, 0.1667, 0.466], ["C", 0.3333, 0.5, 0.466], ["C", 0.5, 0.8333, 0.466], ["C", 0.5, 0.3333, 0.466], ["C", 0.6667, 0.6667, 0.466], ["C", 0.8333, 0.0, 0.466], ["C", 0.6667, 0.1667, 0.466], ["C", 0.8333, 0.5, 0.466], ["C", 0.0, 0.8333, 0.466], ["C", 0.0, 0.3333, 0.466], ["Si", 0.1667, 0.6667, 0.4255], ["Si", 0.3333, 0.0, 0.4255], ["Si", 0.1667, 0.1667, 0.4255], ["Si", 0.3333, 0.5, 0.4255], ["Si", 0.5, 0.8333, 0.4255], ["Si", 0.5, 0.3333, 0.4255], ["Si", 0.6667, 0.6667, 0.4255], ["Si", 0.8333, 0.0, 0.4255], ["Si", 0.6667, 0.1667, 0.4255], ["Si", 0.8333, 0.5, 0.4255], ["Si", 0.0, 0.8333, 0.4255], ["Si", 0.0, 0.3333, 0.4255], ["C", 1.0, 0.5, 0.4121], ["C", 0.1667, 0.8333, 0.4121], ["C", 0.0, 0.0, 0.4121], ["C", 0.1667, 0.3333, 0.4121], ["C", 0.3333, 0.6667, 0.4121], ["C", 0.3333, 0.1667, 0.4121], ["C", 0.5, 0.5, 0.4121], ["C", 0.6667, 0.8333, 0.4121], ["C", 0.5, 1.0, 0.4121], ["C", 0.6667, 0.3333, 0.4121], ["C", 0.8333, 0.6667, 0.4121], ["C", 0.8333, 0.1667, 0.4121], ["Si", 1.0, 0.5, 0.3715], ["Si", 0.1667, 0.8333, 0.3715], ["Si", 0.0, 0.0, 0.3715], ["Si", 0.1667, 0.3333, 0.3715], ["Si", 0.3333, 0.6667, 0.3715], ["Si", 0.3333, 0.1667, 0.3715], ["Si", 0.5, 0.5, 0.3715], ["Si", 0.6667, 0.8333, 0.3715], ["Si", 0.5, 1.0, 0.3715], ["Si", 0.6667, 0.3333, 0.3715], ["Si", 0.8333, 0.6667, 0.3715], ["Si", 0.8333, 0.1667, 0.3715], ["C", 0.1667, 0.6667, 0.358], ["C", 0.3333, 0.0, 0.358], ["C", 0.1667, 0.1667, 0.358], ["C", 0.3333, 0.5, 0.358], ["C", 0.5, 0.8333, 0.358], ["C", 0.5, 0.3333, 0.358], ["C", 0.6667, 0.6667, 0.358], ["C", 0.8333, 0.0, 0.358], ["C", 0.6667, 0.1667, 0.358], ["C", 0.8333, 0.5, 0.358], ["C", 0.0, 0.8333, 0.358], ["C", 0.0, 0.3333, 0.358], ["H", 0.1667, 0.6667, 0.3351], ["H", 0.3333, 0.0, 0.3351], ["H", 0.1667, 0.1667, 0.3351], ["H", 0.3333, 0.5, 0.3351], ["H", 0.5, 0.8333, 0.3351], ["H", 0.5, 0.3333, 0.3351], ["H", 0.6667, 0.6667, 0.3351], ["H", 0.8333, 0.0, 0.3351], ["H", 0.6667, 0.1667, 0.3351], ["H", 0.8333, 0.5, 0.3351], ["H", 0.0, 0.8333, 0.3351], ["H", 0.0, 0.3333, 0.3351], ["Si", 0.9988, 0.5088, 0.9994], ["Si", 0.1712, 0.837, 0.9993], ["Si", 0.9989, 0.0027, 0.0003], ["Si", 0.1596, 0.3336, 0.9995], ["Si", 0.3314, 0.6695, 0.9992], ["Si", 0.3369, 0.1726, 0.0004], ["Si", 0.4985, 0.503, 0.002], ["Si", 0.6649, 0.8301, 0.9979], ["Si", 0.5008, 0.0039, 0.9993], ["Si", 0.6708, 0.3379, 0.9998], ["Si", 0.8394, 0.6741, 0.9976], ["Si", 0.8279, 0.1651, 0.0019], ["C", 0.1676, 0.6702, 0.0139], ["C", 0.3349, 0.0045, 0.0129], ["C", 0.1674, 0.1696, 0.013], ["C", 0.3295, 0.5005, 0.0132], ["C", 0.5013, 0.8357, 0.0122], ["C", 0.5022, 0.3371, 0.0136], ["C", 0.6692, 0.6685, 0.0126], ["C", 0.8299, 0.9982, 0.0135], ["C", 0.6647, 0.1689, 0.0141], ["C", 0.8326, 0.5062, 0.0133], ["C", 0.0028, 0.8373, 0.0128], ["C", 0.9957, 0.3365, 0.0132], ["Si", 0.1668, 0.6672, 0.0538], ["Si", 0.3334, 0.0005, 0.0537], ["Si", 0.1668, 0.167, 0.0538], ["Si", 0.3321, 0.5, 0.0538], ["Si", 0.5006, 0.8339, 0.0532], ["Si", 0.5007, 0.3339, 0.0541], ["Si", 0.668, 0.6673, 0.0536], ["Si", 0.8321, 0.9989, 0.0539], ["Si", 0.6662, 0.167, 0.0542], ["Si", 0.8332, 0.5016, 0.0536], ["Si", 0.0003, 0.8335, 0.0535], ["Si", 0.9994, 0.3345, 0.0538], ["C", 0.1667, 0.5, 0.0673], ["C", 0.3333, 0.8333, 0.0673], ["C", 0.1667, 1.0, 0.0673], ["C", 0.3333, 0.3333, 0.0673], ["C", 0.5, 0.6667, 0.0673], ["C", 0.5, 0.1667, 0.0673], ["C", 0.6667, 0.5, 0.0673], ["C", 0.8333, 0.8333, 0.0673], ["C", 0.6667, 1.0, 0.0673], ["C", 0.8333, 0.3333, 0.0673], ["C", 0.0, 0.6667, 0.0673], ["C", 0.0, 0.1667, 0.0673], ["Si", 0.1667, 0.5, 0.1079], ["Si", 0.3333, 0.8333, 0.1079], ["Si", 0.1667, 1.0, 0.1079], ["Si", 0.3333, 0.3333, 0.1079], ["Si", 0.5, 0.6667, 0.1079], ["Si", 0.5, 0.1667, 0.1079], ["Si", 0.6667, 0.5, 0.1079], ["Si", 0.8333, 0.8333, 0.1079], ["Si", 0.6667, 1.0, 0.1079], ["Si", 0.8333, 0.3333, 0.1079], ["Si", 0.0, 0.6667, 0.1079], ["Si", 0.0, 0.1667, 0.1079], ["C", 0.1667, 0.6667, 0.1215], ["C", 0.3333, 0.0, 0.1215], ["C", 0.1667, 0.1667, 0.1215], ["C", 0.3333, 0.5, 0.1215], ["C", 0.5, 0.8333, 0.1215], ["C", 0.5, 0.3333, 0.1215], ["C", 0.6667, 0.6667, 0.1215], ["C", 0.8333, 0.0, 0.1215], ["C", 0.6667, 0.1667, 0.1215], ["C", 0.8333, 0.5, 0.1215], ["C", 0.0, 0.8333, 0.1215], ["C", 0.0, 0.3333, 0.1215], ["Si", 0.1667, 0.6667, 0.1619], ["Si", 0.3333, 0.0, 0.1619], ["Si", 0.1667, 0.1667, 0.1619], ["Si", 0.3333, 0.5, 0.1619], ["Si", 0.5, 0.8333, 0.1619], ["Si", 0.5, 0.3333, 0.1619], ["Si", 0.6667, 0.6667, 0.1619], ["Si", 0.8333, 0.0, 0.1619], ["Si", 0.6667, 0.1667, 0.1619], ["Si", 0.8333, 0.5, 0.1619], ["Si", 0.0, 0.8333, 0.1619], ["Si", 0.0, 0.3333, 0.1619], ["C", 1.0, 0.5, 0.1753], ["C", 0.1667, 0.8333, 0.1753], ["C", 0.0, 0.0, 0.1753], ["C", 0.1667, 0.3333, 0.1753], ["C", 0.3333, 0.6667, 0.1753], ["C", 0.3333, 0.1667, 0.1753], ["C", 0.5, 0.5, 0.1753], ["C", 0.6667, 0.8333, 0.1753], ["C", 0.5, 1.0, 0.1753], ["C", 0.6667, 0.3333, 0.1753], ["C", 0.8333, 0.6667, 0.1753], ["C", 0.8333, 0.1667, 0.1753], ["Si", 1.0, 0.5, 0.2159], ["Si", 0.1667, 0.8333, 0.2159], ["Si", 0.0, 0.0, 0.2159], ["Si", 0.1667, 0.3333, 0.2159], ["Si", 0.3333, 0.6667, 0.2159], ["Si", 0.3333, 0.1667, 0.2159], ["Si", 0.5, 0.5, 0.2159], ["Si", 0.6667, 0.8333, 0.2159], ["Si", 0.5, 1.0, 0.2159], ["Si", 0.6667, 0.3333, 0.2159], ["Si", 0.8333, 0.6667, 0.2159], ["Si", 0.8333, 0.1667, 0.2159], ["C", 0.1667, 0.6667, 0.2294], ["C", 0.3333, 0.0, 0.2294], ["C", 0.1667, 0.1667, 0.2294], ["C", 0.3333, 0.5, 0.2294], ["C", 0.5, 0.8333, 0.2294], ["C", 0.5, 0.3333, 0.2294], ["C", 0.6667, 0.6667, 0.2294], ["C", 0.8333, 0.0, 0.2294], ["C", 0.6667, 0.1667, 0.2294], ["C", 0.8333, 0.5, 0.2294], ["C", 0.0, 0.8333, 0.2294], ["C", 0.0, 0.3333, 0.2294], ["H", 0.1667, 0.6667, 0.2523], ["H", 0.3333, 0.0, 0.2523], ["H", 0.1667, 0.1667, 0.2523], ["H", 0.3333, 0.5, 0.2523], ["H", 0.5, 0.8333, 0.2523], ["H", 0.5, 0.3333, 0.2523], ["H", 0.6667, 0.6667, 0.2523], ["H", 0.8333, 0.0, 0.2523], ["H", 0.6667, 0.1667, 0.2523], ["H", 0.8333, 0.5, 0.2523], ["H", 0.0, 0.8333, 0.2523], ["H", 0.0, 0.3333, 0.2523], ["Al", 0.308, 0.6823, 0.9289], ["Al", 0.559, 0.1869, 0.8797], ["O", 0.6851, 0.3252, 0.7138], ["O", 0.8505, 0.9626, 0.769], ["O", 0.1858, 0.872, 0.8688], ["O", 0.3229, 0.9298, 0.682], ["O", 0.0928, 0.5839, 0.7719], ["O", 0.9409, 0.7527, 0.758], ["O", 0.5008, 0.3051, 0.8687], ["O", 0.3429, 0.7048, 0.8606], ["Al", 0.1029, 0.5825, 0.8093], ["Al", 0.0339, 0.6921, 0.9448], ["O", 0.8593, 0.7691, 0.8549], ["Al", 0.5895, 0.656, 0.9366], ["O", 0.8709, 0.2532, 0.7091], ["O", 0.1997, 0.6792, 0.6651], ["Al", 0.9806, 0.1955, 0.9453], ["O", 0.3324, 0.6714, 0.9649], ["O", 0.6776, 0.3339, 0.622], ["O", 0.028, 0.8412, 0.9201], ["O", 0.0492, 0.9428, 0.8107], ["Al", 0.6161, 0.4155, 0.6909], ["O", 0.4263, 0.6217, 0.9158], ["O", 0.7924, 0.0065, 0.8695], ["O", 0.3044, 0.1463, 0.7201], ["O", 0.5337, 0.8316, 0.663], ["O", 0.1573, 0.2061, 0.6675], ["Al", 0.519, 0.8665, 0.7369], ["O", 0.9044, 0.5013, 0.8802], ["O", 0.6662, 0.8049, 0.9628], ["O", 0.872, 0.0488, 0.6696], ["Al", 0.4966, 0.6743, 0.6403], ["O", 0.5667, 0.5398, 0.7003], ["O", 0.6732, 0.9948, 0.8154], ["Ge", 0.1592, 0.9738, 0.8966], ["O", 0.8657, 0.7016, 0.9616], ["O", 0.8354, 0.6455, 0.6221], ["Al", 0.1455, 0.1361, 0.8082], ["O", 0.184, 0.3653, 0.6237], ["O", 0.9099, 0.3042, 0.9252], ["O", 0.2265, 0.5204, 0.8208], ["O", 0.4875, 0.5071, 0.6239], ["Al", 0.9126, 0.8459, 0.785], ["O", 0.2727, 0.3117, 0.9187], ["O", 0.052, 0.1961, 0.8291], ["O", 0.3424, 0.1893, 0.6227], ["O", 0.6574, 0.8234, 0.6223], ["Al", 0.3437, 0.8495, 0.8748], ["O", 0.802, 0.4773, 0.6724], ["O", 0.4978, 0.5116, 0.8204], ["Al", 0.701, 0.0046, 0.6498], ["O", 0.8166, 0.1548, 0.9663], ["O", 0.5058, 0.0173, 0.9646], ["O", 0.4973, 0.0296, 0.6224], ["Al", 0.1599, 0.8294, 0.6586], ["O", 0.958, 0.4133, 0.8252], ["O", 0.1357, 0.3168, 0.965], ["Ge", 0.408, 0.3406, 0.9431], ["O", 0.0288, 0.1386, 0.7189], ["Al", 0.6755, 0.0531, 0.849], ["Al", 0.8645, 0.0423, 0.7368], ["Al", 0.329, 0.3149, 0.6474], ["O", 0.3212, 0.1985, 0.82], ["O", 0.2777, 0.3973, 0.7241], ["Al", 0.4009, 0.6013, 0.8424], ["O", 0.0003, 0.0012, 0.6213], ["O", 0.7413, 0.7767, 0.9131], ["O", 0.3496, 0.5305, 0.6665], ["Al", 0.8358, 0.4951, 0.6356], ["Ge", 0.2065, 0.2227, 0.7364], ["O", 0.0431, 0.327, 0.8768], ["Al", 0.6664, 0.1424, 0.7079], ["Ge", 0.8292, 0.4284, 0.8473], ["O", 0.332, 0.0804, 0.9106], ["O", 0.6784, 0.3331, 0.965], ["O", 0.7195, 0.2394, 0.857], ["O", 0.1728, 0.8381, 0.622], ["O", 0.3322, 0.6542, 0.6214], ["O", 0.0025, 0.5024, 0.6228], ["Al", 0.0884, 0.364, 0.8392], ["Al", 0.0195, 0.0176, 0.6576], ["O", 0.9849, 0.0112, 0.9655], ["O", 0.1235, 0.6096, 0.918], ["Al", 0.0403, 0.831, 0.8418], ["Al", 0.0061, 0.223, 0.6851], ["Al", 0.4314, 0.021, 0.932], ["O", 0.4854, 0.2931, 0.6662], ["O", 0.798, 0.1337, 0.6221], ["Al", 0.3948, 0.4603, 0.898], ["O", 0.0877, 0.0482, 0.873], ["O", 0.3575, 0.1883, 0.9645], ["Al", 0.6803, 0.879, 0.7918], ["O", 0.5937, 0.6969, 0.8568], ["O", 0.3344, 0.428, 0.8625], ["Ge", 0.0528, 0.6855, 0.7497], ["O", 0.6976, 0.9952, 0.7224], ["O", 0.0383, 0.397, 0.6724], ["O", 0.5011, 0.0111, 0.8646], ["O", 0.6014, 0.1668, 0.9162], ["Al", 0.9797, 0.1296, 0.8805], ["O", 0.9919, 0.5333, 0.9656], ["O", 0.3737, 0.8561, 0.9134], ["O", 0.9952, 0.5869, 0.7168], ["Al", 0.8949, 0.8841, 0.9369], ["Al", 0.6929, 0.6367, 0.8323], ["Ge", 0.3138, 0.9899, 0.7179], ["Al", 0.7497, 0.8204, 0.8759], ["Al", 0.0028, 0.4424, 0.9002], ["O", 0.5478, 0.4711, 0.9183], ["Al", 0.3744, 0.7887, 0.6812], ["O", 0.7285, 0.4902, 0.8302], ["O", 0.2192, 0.8384, 0.7388], ["O", 0.0572, 0.7012, 0.8233], ["Ge", 0.1745, 0.5123, 0.6469], ["Ge", 0.4246, 0.3474, 0.8402], ["O", 0.1579, 0.1741, 0.7709], ["Al", 0.7407, 0.2425, 0.9431], ["O", 0.4909, 0.0213, 0.7264], ["O", 0.4114, 0.718, 0.7129], ["O", 0.9504, 0.0701, 0.9176], ["O", 0.4919, 0.5032, 0.9661], ["Al", 0.5397, 0.181, 0.645], ["O", 0.052, 0.8892, 0.6728], ["O", 0.7422, 0.7559, 0.8023], ["O", 0.6378, 0.1235, 0.6699], ["Al", 0.4083, 0.5451, 0.7051], ["O", 0.1789, 0.8346, 0.9644], ["O", 0.5358, 0.807, 0.7688], ["Ge", 0.884, 0.4236, 0.701]]}, "structure_after_r2scan": {"lattice_angstrom": [[9.228, 5.328, 0.0], [-9.228, 5.328, 0.0], [0.0, 0.0, 46.651]], "sites_fractional": [["Si", 0.0029, 0.4999, 0.5861], ["Si", 0.1675, 0.8351, 0.5881], ["Si", 0.9999, 0.9989, 0.5873], ["Si", 0.1661, 0.3362, 0.5869], ["Si", 0.3331, 0.6656, 0.5858], ["Si", 0.3304, 0.1711, 0.5883], ["Si", 0.5002, 0.4998, 0.5875], ["Si", 0.6688, 0.8335, 0.5869], ["Si", 0.4971, 0.0052, 0.5882], ["Si", 0.6685, 0.3301, 0.5861], ["Si", 0.8347, 0.6661, 0.5878], ["Si", 0.8258, 0.1566, 0.5884], ["C", 0.1675, 0.6671, 0.5739], ["C", 0.331, 0.0031, 0.5745], ["C", 0.165, 0.1692, 0.574], ["C", 0.334, 0.4996, 0.5731], ["C", 0.4998, 0.8359, 0.575], ["C", 0.5021, 0.3343, 0.5747], ["C", 0.667, 0.6655, 0.5744], ["C", 0.8332, 0.9975, 0.5735], ["C", 0.6656, 0.1647, 0.5733], ["C", 0.8351, 0.499, 0.5739], ["C", 0.0001, 0.8319, 0.5742], ["C", 0.9963, 0.3296, 0.5751], ["Si", 0.1667, 0.6669, 0.5333], ["Si", 0.3327, 0.0009, 0.5339], ["Si", 0.1663, 0.1671, 0.5336], ["Si", 0.3336, 0.4996, 0.533], ["Si", 0.5, 0.8343, 0.5338], ["Si", 0.5002, 0.3333, 0.5337], ["Si", 0.6669, 0.6665, 0.5336], ["Si", 0.8332, 0.9994, 0.5334], ["Si", 0.6662, 0.1659, 0.5333], ["Si", 0.8338, 0.4998, 0.5332], ["Si", 0.9999, 0.833, 0.5337], ["Si", 0.9988, 0.3319, 0.5337], ["C", 0.1667, 0.5, 0.5201], ["C", 0.3333, 0.8333, 0.5201], ["C", 0.1667, 1.0, 0.5201], ["C", 0.3333, 0.3333, 0.5201], ["C", 0.5, 0.6667, 0.5201], ["C", 0.5, 0.1667, 0.5201], ["C", 0.6667, 0.5, 0.5201], ["C", 0.8333, 0.8333, 0.5201], ["C", 0.6667, 1.0, 0.5201], ["C", 0.8333, 0.3333, 0.5201], ["C", 0.0, 0.6667, 0.5201], ["C", 0.0, 0.1667, 0.5201], ["Si", 0.1667, 0.5, 0.4795], ["Si", 0.3333, 0.8333, 0.4795], ["Si", 0.1667, 1.0, 0.4795], ["Si", 0.3333, 0.3333, 0.4795], ["Si", 0.5, 0.6667, 0.4795], ["Si", 0.5, 0.1667, 0.4795], ["Si", 0.6667, 0.5, 0.4795], ["Si", 0.8333, 0.8333, 0.4795], ["Si", 0.6667, 1.0, 0.4795], ["Si", 0.8333, 0.3333, 0.4795], ["Si", 0.0, 0.6667, 0.4795], ["Si", 0.0, 0.1667, 0.4795], ["C", 0.1667, 0.6667, 0.466], ["C", 0.3333, 0.0, 0.466], ["C", 0.1667, 0.1667, 0.466], ["C", 0.3333, 0.5, 0.466], ["C", 0.5, 0.8333, 0.466], ["C", 0.5, 0.3333, 0.466], ["C", 0.6667, 0.6667, 0.466], ["C", 0.8333, 0.0, 0.466], ["C", 0.6667, 0.1667, 0.466], ["C", 0.8333, 0.5, 0.466], ["C", 0.0, 0.8333, 0.466], ["C", 0.0, 0.3333, 0.466], ["Si", 0.1667, 0.6667, 0.4255], ["Si", 0.3333, 0.0, 0.4255], ["Si", 0.1667, 0.1667, 0.4255], ["Si", 0.3333, 0.5, 0.4255], ["Si", 0.5, 0.8333, 0.4255], ["Si", 0.5, 0.3333, 0.4255], ["Si", 0.6667, 0.6667, 0.4255], ["Si", 0.8333, 0.0, 0.4255], ["Si", 0.6667, 0.1667, 0.4255], ["Si", 0.8333, 0.5, 0.4255], ["Si", 0.0, 0.8333, 0.4255], ["Si", 0.0, 0.3333, 0.4255], ["C", 1.0, 0.5, 0.4121], ["C", 0.1667, 0.8333, 0.4121], ["C", 0.0, 0.0, 0.4121], ["C", 0.1667, 0.3333, 0.4121], ["C", 0.3333, 0.6667, 0.4121], ["C", 0.3333, 0.1667, 0.4121], ["C", 0.5, 0.5, 0.4121], ["C", 0.6667, 0.8333, 0.4121], ["C", 0.5, 1.0, 0.4121], ["C", 0.6667, 0.3333, 0.4121], ["C", 0.8333, 0.6667, 0.4121], ["C", 0.8333, 0.1667, 0.4121], ["Si", 1.0, 0.5, 0.3715], ["Si", 0.1667, 0.8333, 0.3715], ["Si", 0.0, 0.0, 0.3715], ["Si", 0.1667, 0.3333, 0.3715], ["Si", 0.3333, 0.6667, 0.3715], ["Si", 0.3333, 0.1667, 0.3715], ["Si", 0.5, 0.5, 0.3715], ["Si", 0.6667, 0.8333, 0.3715], ["Si", 0.5, 1.0, 0.3715], ["Si", 0.6667, 0.3333, 0.3715], ["Si", 0.8333, 0.6667, 0.3715], ["Si", 0.8333, 0.1667, 0.3715], ["C", 0.1667, 0.6667, 0.358], ["C", 0.3333, 0.0, 0.358], ["C", 0.1667, 0.1667, 0.358], ["C", 0.3333, 0.5, 0.358], ["C", 0.5, 0.8333, 0.358], ["C", 0.5, 0.3333, 0.358], ["C", 0.6667, 0.6667, 0.358], ["C", 0.8333, 0.0, 0.358], ["C", 0.6667, 0.1667, 0.358], ["C", 0.8333, 0.5, 0.358], ["C", 0.0, 0.8333, 0.358], ["C", 0.0, 0.3333, 0.358], ["H", 0.1667, 0.6667, 0.3351], ["H", 0.3333, 0.0, 0.3351], ["H", 0.1667, 0.1667, 0.3351], ["H", 0.3333, 0.5, 0.3351], ["H", 0.5, 0.8333, 0.3351], ["H", 0.5, 0.3333, 0.3351], ["H", 0.6667, 0.6667, 0.3351], ["H", 0.8333, 0.0, 0.3351], ["H", 0.6667, 0.1667, 0.3351], ["H", 0.8333, 0.5, 0.3351], ["H", 0.0, 0.8333, 0.3351], ["H", 0.0, 0.3333, 0.3351], ["Si", 0.9989, 0.505, 0.9996], ["Si", 0.171, 0.8339, 0.9998], ["Si", 0.9993, 0.0001, 0.0009], ["Si", 0.1598, 0.3304, 0.9999], ["Si", 0.3317, 0.6664, 0.9996], ["Si", 0.3363, 0.1694, 0.001], ["Si", 0.4987, 0.4999, 0.0021], ["Si", 0.6652, 0.8272, 0.998], ["Si", 0.5006, 0.0007, 0.9995], ["Si", 0.671, 0.334, 0.9996], ["Si", 0.8392, 0.6712, 0.9982], ["Si", 0.8285, 0.1623, 0.0022], ["C", 0.1676, 0.667, 0.014], ["C", 0.3348, 0.0017, 0.0131], ["C", 0.1674, 0.1669, 0.0134], ["C", 0.33, 0.498, 0.0132], ["C", 0.5014, 0.8332, 0.0123], ["C", 0.503, 0.3347, 0.0135], ["C", 0.6688, 0.6657, 0.0128], ["C", 0.8302, 0.9957, 0.0136], ["C", 0.6649, 0.1659, 0.0141], ["C", 0.8325, 0.503, 0.0132], ["C", 0.0029, 0.8349, 0.0131], ["C", 0.9959, 0.3342, 0.0134], ["Si", 0.1667, 0.6665, 0.0539], ["Si", 0.3333, 0.9999, 0.0538], ["Si", 0.1668, 0.1665, 0.0539], ["Si", 0.3319, 0.4994, 0.0538], ["Si", 0.5007, 0.8335, 0.0532], ["Si", 0.501, 0.3336, 0.0541], ["Si", 0.6677, 0.6667, 0.0536], ["Si", 0.8319, 0.9983, 0.054], ["Si", 0.6662, 0.1665, 0.0542], ["Si", 0.8329, 0.5009, 0.0536], ["Si", 0.0004, 0.8332, 0.0537], ["Si", 0.9994, 0.3342, 0.0538], ["C", 0.1667, 0.5, 0.0673], ["C", 0.3333, 0.8333, 0.0673], ["C", 0.1667, 1.0, 0.0673], ["C", 0.3333, 0.3333, 0.0673], ["C", 0.5, 0.6667, 0.0673], ["C", 0.5, 0.1667, 0.0673], ["C", 0.6667, 0.5, 0.0673], ["C", 0.8333, 0.8333, 0.0673], ["C", 0.6667, 1.0, 0.0673], ["C", 0.8333, 0.3333, 0.0673], ["C", 0.0, 0.6667, 0.0673], ["C", 0.0, 0.1667, 0.0673], ["Si", 0.1667, 0.5, 0.1079], ["Si", 0.3333, 0.8333, 0.1079], ["Si", 0.1667, 1.0, 0.1079], ["Si", 0.3333, 0.3333, 0.1079], ["Si", 0.5, 0.6667, 0.1079], ["Si", 0.5, 0.1667, 0.1079], ["Si", 0.6667, 0.5, 0.1079], ["Si", 0.8333, 0.8333, 0.1079], ["Si", 0.6667, 1.0, 0.1079], ["Si", 0.8333, 0.3333, 0.1079], ["Si", 0.0, 0.6667, 0.1079], ["Si", 0.0, 0.1667, 0.1079], ["C", 0.1667, 0.6667, 0.1215], ["C", 0.3333, 0.0, 0.1215], ["C", 0.1667, 0.1667, 0.1215], ["C", 0.3333, 0.5, 0.1215], ["C", 0.5, 0.8333, 0.1215], ["C", 0.5, 0.3333, 0.1215], ["C", 0.6667, 0.6667, 0.1215], ["C", 0.8333, 0.0, 0.1215], ["C", 0.6667, 0.1667, 0.1215], ["C", 0.8333, 0.5, 0.1215], ["C", 0.0, 0.8333, 0.1215], ["C", 0.0, 0.3333, 0.1215], ["Si", 0.1667, 0.6667, 0.1619], ["Si", 0.3333, 0.0, 0.1619], ["Si", 0.1667, 0.1667, 0.1619], ["Si", 0.3333, 0.5, 0.1619], ["Si", 0.5, 0.8333, 0.1619], ["Si", 0.5, 0.3333, 0.1619], ["Si", 0.6667, 0.6667, 0.1619], ["Si", 0.8333, 0.0, 0.1619], ["Si", 0.6667, 0.1667, 0.1619], ["Si", 0.8333, 0.5, 0.1619], ["Si", 0.0, 0.8333, 0.1619], ["Si", 0.0, 0.3333, 0.1619], ["C", 1.0, 0.5, 0.1753], ["C", 0.1667, 0.8333, 0.1753], ["C", 0.0, 0.0, 0.1753], ["C", 0.1667, 0.3333, 0.1753], ["C", 0.3333, 0.6667, 0.1753], ["C", 0.3333, 0.1667, 0.1753], ["C", 0.5, 0.5, 0.1753], ["C", 0.6667, 0.8333, 0.1753], ["C", 0.5, 1.0, 0.1753], ["C", 0.6667, 0.3333, 0.1753], ["C", 0.8333, 0.6667, 0.1753], ["C", 0.8333, 0.1667, 0.1753], ["Si", 1.0, 0.5, 0.2159], ["Si", 0.1667, 0.8333, 0.2159], ["Si", 0.0, 0.0, 0.2159], ["Si", 0.1667, 0.3333, 0.2159], ["Si", 0.3333, 0.6667, 0.2159], ["Si", 0.3333, 0.1667, 0.2159], ["Si", 0.5, 0.5, 0.2159], ["Si", 0.6667, 0.8333, 0.2159], ["Si", 0.5, 1.0, 0.2159], ["Si", 0.6667, 0.3333, 0.2159], ["Si", 0.8333, 0.6667, 0.2159], ["Si", 0.8333, 0.1667, 0.2159], ["C", 0.1667, 0.6667, 0.2294], ["C", 0.3333, 0.0, 0.2294], ["C", 0.1667, 0.1667, 0.2294], ["C", 0.3333, 0.5, 0.2294], ["C", 0.5, 0.8333, 0.2294], ["C", 0.5, 0.3333, 0.2294], ["C", 0.6667, 0.6667, 0.2294], ["C", 0.8333, 0.0, 0.2294], ["C", 0.6667, 0.1667, 0.2294], ["C", 0.8333, 0.5, 0.2294], ["C", 0.0, 0.8333, 0.2294], ["C", 0.0, 0.3333, 0.2294], ["H", 0.1667, 0.6667, 0.2523], ["H", 0.3333, 0.0, 0.2523], ["H", 0.1667, 0.1667, 0.2523], ["H", 0.3333, 0.5, 0.2523], ["H", 0.5, 0.8333, 0.2523], ["H", 0.5, 0.3333, 0.2523], ["H", 0.6667, 0.6667, 0.2523], ["H", 0.8333, 0.0, 0.2523], ["H", 0.6667, 0.1667, 0.2523], ["H", 0.8333, 0.5, 0.2523], ["H", 0.0, 0.8333, 0.2523], ["H", 0.0, 0.3333, 0.2523], ["Al", 0.3119, 0.6733, 0.9294], ["Al", 0.5801, 0.1739, 0.8786], ["O", 0.7021, 0.3123, 0.7138], ["O", 0.8616, 0.9384, 0.7686], ["O", 0.1965, 0.8597, 0.8695], ["O", 0.3328, 0.9189, 0.683], ["O", 0.1178, 0.5737, 0.772], ["O", 0.9542, 0.7298, 0.7587], ["O", 0.5205, 0.2901, 0.8679], ["O", 0.358, 0.6914, 0.8605], ["Al", 0.1229, 0.5684, 0.8093], ["Al", 0.0343, 0.6855, 0.9456], ["O", 0.8717, 0.7495, 0.8552], ["Al", 0.5937, 0.6488, 0.937], ["O", 0.885, 0.2406, 0.7099], ["O", 0.2034, 0.6719, 0.6657], ["Al", 0.9822, 0.1815, 0.9463], ["O", 0.3338, 0.6661, 0.9654], ["O", 0.6891, 0.3313, 0.6222], ["O", 0.0294, 0.828, 0.9203], ["O", 0.0591, 0.9229, 0.811], ["Al", 0.6242, 0.397, 0.6915], ["O", 0.4311, 0.6142, 0.9163], ["O", 0.8035, 0.9887, 0.8691], ["O", 0.32, 0.1361, 0.7218], ["O", 0.537, 0.817, 0.6638], ["O", 0.1585, 0.2028, 0.6674], ["Al", 0.5297, 0.849, 0.7368], ["O", 0.9127, 0.4834, 0.8792], ["O", 0.6691, 0.7999, 0.9628], ["O", 0.879, 0.0351, 0.6699], ["Al", 0.4972, 0.6674, 0.6398], ["O", 0.568, 0.5179, 0.7002], ["O", 0.6818, 0.9697, 0.815], ["Ge", 0.1652, 0.9598, 0.8974], ["O", 0.8668, 0.6982, 0.9621], ["O", 0.8333, 0.6427, 0.6224], ["Al", 0.1547, 0.1162, 0.8084], ["O", 0.1793, 0.3628, 0.6232], ["O", 0.9147, 0.2934, 0.925], ["O", 0.2437, 0.5049, 0.8211], ["O", 0.4872, 0.5049, 0.6234], ["Al", 0.9242, 0.8237, 0.7852], ["O", 0.272, 0.3048, 0.9194], ["O", 0.0636, 0.1811, 0.8282], ["O", 0.3287, 0.1982, 0.6225], ["O", 0.6602, 0.8219, 0.6224], ["Al", 0.3549, 0.8351, 0.8746], ["O", 0.8154, 0.473, 0.673], ["O", 0.5108, 0.4907, 0.821], ["Al", 0.7121, 0.9902, 0.6496], ["O", 0.8184, 0.1491, 0.9666], ["O", 0.5065, 0.0121, 0.9648], ["O", 0.4982, 0.0277, 0.6229], ["Al", 0.1728, 0.8288, 0.6589], ["O", 0.9762, 0.3994, 0.8245], ["O", 0.135, 0.3101, 0.9655], ["Ge", 0.4087, 0.3333, 0.9436], ["O", 0.0377, 0.1203, 0.719], ["Al", 0.6872, 0.0324, 0.8483], ["Al", 0.8746, 0.016, 0.7364], ["Al", 0.3126, 0.3244, 0.6448], ["O", 0.3284, 0.1775, 0.8213], ["O", 0.2799, 0.3816, 0.7241], ["Al", 0.4153, 0.5858, 0.8426], ["O", 0.0011, 0.9967, 0.6212], ["O", 0.7462, 0.7636, 0.9133], ["O", 0.3466, 0.5112, 0.6659], ["Al", 0.8395, 0.496, 0.636], ["Ge", 0.2148, 0.2082, 0.7367], ["O", 0.0535, 0.3129, 0.8767], ["Al", 0.682, 0.1285, 0.7086], ["Ge", 0.8447, 0.4111, 0.8461], ["O", 0.3336, 0.0686, 0.9125], ["O", 0.6803, 0.326, 0.9647], ["O", 0.7361, 0.2209, 0.8554], ["O", 0.1754, 0.8319, 0.6224], ["O", 0.3322, 0.6496, 0.6217], ["O", 0.0068, 0.5026, 0.6232], ["Al", 0.1032, 0.348, 0.8392], ["Al", 0.0299, 0.0131, 0.6572], ["O", 0.9851, 0.0062, 0.9659], ["O", 0.1299, 0.5978, 0.9178], ["Al", 0.0526, 0.8111, 0.842], ["Al", 0.01, 0.2114, 0.6857], ["Al", 0.4404, 0.0121, 0.9314], ["O", 0.506, 0.2689, 0.6674], ["O", 0.8, 0.1273, 0.6224], ["Al", 0.396, 0.4516, 0.8988], ["O", 0.0956, 0.0367, 0.8742], ["O", 0.3547, 0.1831, 0.9652], ["Al", 0.6911, 0.8553, 0.7912], ["O", 0.6073, 0.6803, 0.8564], ["O", 0.3466, 0.4123, 0.8629], ["Ge", 0.0704, 0.6688, 0.7496], ["O", 0.7095, 0.9774, 0.7228], ["O", 0.0378, 0.3876, 0.6723], ["O", 0.5152, 0.9954, 0.8644], ["O", 0.6109, 0.1553, 0.9156], ["Al", 0.9869, 0.1158, 0.8818], ["O", 0.9914, 0.5266, 0.9655], ["O", 0.3813, 0.8462, 0.9131], ["O", 0.0124, 0.569, 0.7172], ["Al", 0.8966, 0.8723, 0.9381], ["Al", 0.7049, 0.6161, 0.8323], ["Ge", 0.3289, 0.9803, 0.7188], ["Al", 0.7627, 0.8031, 0.8759], ["Al", 0.0125, 0.43, 0.9003], ["O", 0.548, 0.4589, 0.9184], ["Al", 0.3789, 0.7755, 0.6822], ["O", 0.7487, 0.4763, 0.8285], ["O", 0.2343, 0.8269, 0.7392], ["O", 0.0801, 0.6879, 0.8238], ["Ge", 0.1681, 0.5083, 0.6458], ["Ge", 0.4339, 0.3281, 0.841], ["O", 0.1692, 0.1575, 0.7711], ["Al", 0.7472, 0.2376, 0.9432], ["O", 0.5049, 0.007, 0.7268], ["O", 0.4173, 0.7005, 0.7129], ["O", 0.9508, 0.0571, 0.9182], ["O", 0.4941, 0.498, 0.966], ["Al", 0.569, 0.1748, 0.6467], ["O", 0.0662, 0.8892, 0.6732], ["O", 0.7534, 0.7338, 0.8022], ["O", 0.6562, 0.1069, 0.6706], ["Al", 0.4115, 0.5262, 0.7044], ["O", 0.1773, 0.8277, 0.965], ["O", 0.5472, 0.7862, 0.7682], ["Ge", 0.8979, 0.4108, 0.6999]]}, "definitions": "The barrier for holes is the channel's valence edge less the insulator's, and that for electrons is the insulator's conduction edge less the channel's. By our own rule, the glass's valence edge passes over one filled level for every 20 anions, which in oxides usually puts it 0.2 to 0.7 eV under the highest, and with nitrogen can put it further. Its conduction edge passes over up to as many empty levels that are spread over fewer than ten atoms.", "run_times": ["r²SCAN and HSE06 on the channel's crystal (8 atoms): 8 s on 16 vCPUs (Intel Xeon).", "melt, quench and vibrations of the glass with PET-MAD, 6 runs (117 atoms): 2,836 to 7,201 s each on 4 vCPUs (AMD EPYC).", "r²SCAN relaxation of the glass in the DFT code, 6 runs (117 atoms): 116 to 403 s each on 16 vCPUs (AMD EPYC, Intel Xeon).", "levels of the glass in the DFT code, once with HSE06 and twice with dielectric-dependent PBE0, 6 runs (117 atoms): 180 to 620 s each on 16 vCPUs (AMD EPYC, Intel Xeon).", "melt and quench of the insulator on the channel with PET-MAD, 10 runs (297 atoms): 915 to 1,976 s each on 16 vCPUs (AMD EPYC, Intel Xeon).", "r²SCAN relaxation of the stack in the DFT code, 10 runs (393 atoms): 153 to 537 s each on 16 vCPUs (AMD EPYC, Intel Xeon)."]}